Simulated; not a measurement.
{"formula": "Mg3Nb2O8", "space_group": "Cmce", "property": "point defect", "of": {"defect": "interstitial H"}, "method": {"name": "DD-RSH-CAM supercell at one k-point, with the atoms held where r²SCAN left them after a search in PBEsol, and corrected for its size", "program": "VASP 6.6.1, with our DFT code for the band gap and the permittivities, and pydefect 0.10.1 for the correction"}, "notes": ["Charges from +1 to −1 were calculated, in a supercell of 78 atoms whose images lie 10.5 Å apart. There, at one mean-value k-point, away from Γ, VASP relaxed eleven defect structures with PBEsol, and then, with r²SCAN, the best at each charge that the defect held. A relaxation stops, often at its first step in the second functional, once it is predicted to gain under 4 meV more in the first or 8 meV in the second, and that gain is counted. One that runs out of steps may have up to 50 meV left. The size correction (after Kumagai and Oba) uses a static permittivity of 8.1 to 9.1 by axis.", "VASP then ran DD-RSH-CAM on four of the defect's structures and on the perfect cell, with the atoms held. Those are the states that were stable in r²SCAN or might become so, and the hybrid hasn't tested any other charge. The valence-band top is the perfect cell's highest level, moved by r²SCAN's step from its k-point to the true top, and the gap of 7.9 eV is DD-RSH-CAM's by our DFT code. DD-RSH-CAM's share of exact exchange falls from 100% at short range to 29% at long range, which is the inverse of the crystal's electronic permittivity, and is half way between at 0.3 Å. Where a band edge is made of d levels whose shell isn't full, DD-RSH-CAM's gap can be far too wide: by 1 to 3 eV in the monoxides from MnO to NiO (Liu et al., 2020, J. Phys.: Condens. Matter 32, 015502). In our tests it is 0.7 eV too wide in TiO₂, whose shell is empty, and in LiCoO₂, whose cobalt has no moment, it is 6.5 eV where HSE06 gives 4.2.", "Only its likeliest places were calculated, so a lower one may have been missed. Only the nearest neighbours are listed, so longer bonds may be left out.", "The remaining notes are on the crystal's structure and ground state.", "In a wide-gap oxide of Ti, V, Nb, Ta, Mo or W, the gap in r²SCAN is typically 0 to 15% below the measured edge of absorption, by our tests."], "caution": "Some of these results are doubtful; see the notes after them.", "values": {"host_band_gap_eV": 7.95, "stable_charges": [1, 0, -1], "transition_levels": [{"charges": "+1/0", "above_valence_band_eV": 5.8, "below_conduction_band_eV": 2.15}, {"charges": "0/-1", "above_valence_band_eV": 5.9, "below_conduction_band_eV": 2.05}]}, "structure": {"cell": {"a": 6.124, "b": 11.861, "c": 8.574}, "sites": [["Mg", "4a", 0, 0, 0], ["Mg", "8e", 0.25, 0.1305, 0.25], ["Nb", "8f", 0, 0.1246, 0.6176], ["O", "8f", 0, 0.0012, 0.2423], ["O", "8f", 0, 0.2434, 0.2322], ["O", "16g", 0.2418, 0.1162, 0.4917]], "relaxed_in": "r²SCAN", "starting_structure": "a guess, made by putting other elements into another crystal's structure, and relaxing or resizing it with learned potentials"}, "ground_state": {"method": "r²SCAN", "program": "our DFT code", "energy_above_hull_meV_per_atom": 46, "magnetic_order": "none"}, "notes_on_the_results": {"notes": ["As the Fermi level rises through the gap, the defect's charge goes from +1 to 0, then −1. (+1/0) lies 5.80 eV above the valence-band top and 2.15 eV below the conduction-band bottom. (0/−1) lies 5.90 eV above the valence-band top and 2.05 eV below the conduction-band bottom.", "Counting from the valence-band top, the study from r²SCAN's energies, in HSE06's gap of 6.1 eV, has (+1/0) at 4.49 eV; (0/−1) at 4.55 eV. That puts (+1/0) 1.62 eV and (0/−1) 1.56 eV below HSE06's conduction-band bottom. That study's energy at a charge of 0 isn't plain r²SCAN's, whose self-interaction tends to spread a carrier. The trapped electron's energy is taken from its orbital, as calculated in the same structure without that carrier.", "At a charge of +1, it has 1 O at 0.96 Å, and one Nb atom has moved 1.4 Å away from it. At a charge of 0, with one unpaired electron and 86% of the atoms' spin on one Nb, it has 1 O at 0.97 Å, and one Nb atom has moved 1.4 Å away from it. At a charge of −1, it has 2 Nb at 1.82 Å.", "At a charge of +1, DD-RSH-CAM leaves a force of 1.1 eV/Å, net of any in the perfect cell, on an atom, so that state might gain up to some tenths of an eV by relaxing. With self-interaction taken out, the study in r²SCAN traps an electron 1.62 eV from the conduction-band bottom, at a charge of 0. Methods can differ by half an eV or more on such a carrier, even on one structure.", "The charge 0 is stable by only 0.05 eV, which is within this method's error, so it may not be stable at all."], "on_the_method": {"known_error": "This sort of defect wasn't checked systematically, but donors' levels deeper than 0.1 eV were 0.4 eV from measured ones on average, and anion vacancies' 0.2 eV."}}, "run_times": {"this_property": ["Our DFT code, r²SCAN DFPT permittivity and Born charges with their ground state (26 atoms, 45 k-points, further k-points of its own for the field's response): 17 s on 16 vCPUs (AMD EPYC).", "Our DFT code, RPA@r²SCAN dielectric matrix at one q-point with its ground state (26 atoms, 3 k-points, 1,299 empty bands, 150 eV screening cutoff): 47 s on 16 vCPUs (Intel Xeon).", "Our DFT code, DD-RSH-CAM single point (26 atoms, 3×3×3 k-mesh): 43 s on 16 vCPUs (Intel Xeon).", "Our DFT code, DD-RSH-CAM's screened stand-in single point with band energies (26 atoms, 3×3×3 k-mesh, bands at 4 k-points): 2.8 min on 16 vCPUs (Intel Xeon).", "Our DFT code, r²SCAN single point (26 atoms, 45 k-points): 11 s on 4 vCPUs (Intel Xeon).", "Our DFT code, HSE06 single point with band energies (26 atoms, 3×3×3 k-mesh, bands at 4 k-points): 2.0 min on 16 vCPUs (Intel Xeon).", "Our DFT code, r²SCAN single point with band energies (26 atoms, 90 k-points, bands at 4 k-points): 23 s on 4 vCPUs (Intel Xeon).", "Our DFT code, r²SCAN DFPT Γ-point phonons, permittivity and Born charges with their ground state (26 atoms, 45 k-points, further k-points of its own for the field's response): 55 s on 16 vCPUs (AMD EPYC).", "pydefect, finite-size charge corrections, 17 runs: 2 to 3 s each on 4 vCPUs, summing to 38 s.", "Its runs, timed or not, include those on the perfect crystal, and the semilocal search for the defect's structures."]}}